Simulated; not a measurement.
{"formula": "Ca6As3P", "space_group": "P2_1/c", "property": "relaxed structure and formation energy", "method": {"name": "r²SCAN+rVV10", "program": "dft"}, "notes": ["A learned potential took the relaxation's first steps, and DFT finished it. No distortion of lower symmetry was looked for, except any that an order of spins or orbitals brings, so the crystal may be unstable against one.", "The hull is built from a list of measured and predicted phases of these elements, in the same method. Most of those were relaxed by a learned potential and then loosely by DFT, which in a few left the potential's cell as it was.", "A label such as Ca1 counts that element's sites, in the structure's order.", "The formation energy is relative to fcc Ca, grey As and black P (measured enthalpies usually start from red P or else from white P, which lies higher).", "Our list of phases has no other structure of this formula, so none was compared.", "The gap in r²SCAN+rVV10 is typically 20 to 30% too narrow, by our tests."], "structure": {"cell": {"a": 7.226, "b": 7.651, "c": 12.611, "beta": 124.7}, "sites": [["Ca", "4e", 0.1183, 0.186, 0.4295], ["Ca", "4e", 0.2369, 0.6935, 0.4225], ["Ca", "4e", 0.4001, 0.078, 0.2528], ["As", "2a", 0, 0, 0], ["As", "4e", 0.2233, 0.0725, 0.7474], ["P", "2d", 0.5, 0, 0.5]], "relaxed_in": "r²SCAN+rVV10", "before_relaxation": {"source": "a calculated one from the Alexandria database", "space_group": "P2_1/c", "cell": {"a": 7.266, "b": 7.695, "c": 12.66, "beta": 124.16}, "sites": [["Ca", "4e", 0.1211, 0.1834, 0.434], ["Ca", "4e", 0.2314, 0.6958, 0.4181], ["Ca", "4e", 0.3989, 0.0766, 0.2533], ["As", "2a", 0, 0, 0], ["As", "4e", 0.2189, 0.0729, 0.7431], ["P", "2d", 0.5, 0, 0.5]]}}, "values": {"formation_energy_eV_per_atom": -1.315, "energy_above_hull_meV_per_atom": 55, "cohesive_energy_eV_per_atom": 3.92, "band_gap_eV": 1.53, "gap_is_direct": true, "least_direct_gap_eV": 1.53, "density_g_per_cm3": 2.87, "volume_Å3_per_atom": 28.66, "magnetic_order": "none", "dimensions_of_bonding": 3, "is_polar": false, "nearest_neighbours_Å": {"Ca–P": 2.76, "Ca–As": 2.83}, "neighbours": {"Ca1": "1 P at 2.76 Å, 4 As (2 at 2.86 to 2.95 and 2 at 3.35 to 3.73 Å) and 1 Ca at 3.65 Å", "Ca2": "1 P at 2.82 Å and 3 As (1 at 2.83, 1 at 2.96 and 1 at 3.28 Å) [CaPAs₃, with angles of 86 to 138°; 1 more As at 3.86 Å]", "Ca3": "1 P at 2.83 Å and 3 As (1 at 2.90, 1 at 2.95 and 1 at 2.96 Å) [CaPAs₃, with angles of 91 to 138°]", "As1": "6 Ca (2 at 2.83, 2 at 2.86 and 2 at 2.90 Å)", "As2": "7 Ca at 2.95 to 3.73 Å", "P": "6 Ca (2 at 2.76, 2 at 2.82 and 2 at 2.83 Å)"}, "lowest_mixture_of_other_formulas": [{"formula": "Ca3As2", "space_group": "Pnma", "share_of_atoms": 0.75, "formation_energy_eV_per_atom": -1.382, "structure_is_from": "our own calculations"}, {"formula": "Ca3P2", "space_group": "C2/m", "share_of_atoms": 0.25, "formation_energy_eV_per_atom": -1.333, "structure_is_from": "OQMD"}], "energy_above_that_mixture_meV_per_atom": 55}, "notes_on_the_results": {"notes": ["Through its 4 As and 1 P, Ca1 shares edges with 8 Ca, and corners with 12 Ca (Ca–P/As–Ca 92 to 180°). Through its 3 As and 1 P, Ca2 shares edges with 5 Ca, and corners with 12 Ca (Ca–P/As–Ca 85 to 180°). Through its 3 As and 1 P, Ca3 shares edges with 4 Ca, and corners with 14 Ca (Ca–P/As–Ca 85 to 180°).", "The relaxed crystal is itself among the listed phases, one from Alexandria.", "No moments survive from a start with parallel spins.", "The band gap is direct, at Γ."], "on_the_method": {"known_error": "On compounds with a large volume per atom in our tests, it missed measured formation enthalpies by 0.06 eV per atom and volumes by 1.7% on average. Its competing phases and elements may have used any of our builds. Put on one zero, their energies agreed within 0.13 meV per atom in nine of ten, but about one magnetic run in fifty ended in another state."}}, "run_times": {"relaxation_and_ground_state": ["The learned potential PET-MAD, first guess at the structure, which DFT may not use (20 atoms): 12 s on 4 vCPUs (AMD EPYC).", "r²SCAN+rVV10 single point, 2 runs (20 atoms): 12 s (24 k-points, spin-polarised) and 13 s (72 k-points) on 16 vCPUs (AMD EPYC).", "r²SCAN+rVV10 relaxation (20 atoms, 24 k-points, 5 steps): 13 s on 16 vCPUs (AMD EPYC).", "r²SCAN+rVV10 single point with band energies, 2 runs (20 atoms, 24 k-points): 8 s (bands at 5 k-points) and 17 s (bands at 53 k-points) on 16 vCPUs (AMD EPYC).", "Together these used 18 vCPU-minutes."]}}